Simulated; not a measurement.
{"formula": "Ta2Rh9Zn", "space_group": "P4/mmm", "property": "optical response and colour of a metal", "method": {"name": "r²SCAN", "program": "dft", "known_error": "In our tests on 21 metals, its reflectance near 633 nm missed the measured one by 4 percentage points in the median, but by 19 to 28 in copper, TiN and AuAl₂, and in an earlier test by 38 in VN."}, "notes": ["The spectrum is that of independent particles, without local fields or spin–orbit coupling. The free electrons' damping isn't calculated, but taken as 0.1 eV. The transitions between bands are smeared by 0.1 eV, and their lifetimes, which would smooth peaks and dips, are left out.", "A reflectance is a flat surface's at normal incidence, and the colour is that of its mirror reflection in daylight. They and ε are means over polarisations. The film is free-standing and has that mean ε, and the sunlight is AM1.5G. The sphere is far smaller than the wavelength, and a value for a range is a mean over photon energy. The dip is the lowest clear local minimum from 390 to 750 nm, and its place is only rough.", "The lowest plasmon is taken as the first energy at which ε₁ rises through zero with an ε₂ under 2, or under 5 if that zero is sharp."], "values": {"unscreened_plasma_energy_of_free_electrons_eV": 5.0, "least_unscreened_plasma_energy_over_polarisations_eV": 4.14, "polarisation_of_plasmon_and_onset": "across c", "lowest_plasmon_eV": null, "interband_onset_eV": null, "reflectance_percent": {"450 nm": 59, "550 nm": 62, "633 nm": 62, "650 nm": 61}, "permittivity_at_633_nm": {"ε1": 0.32, "ε2": 34}, "dip_in_reflectance": {"wavelength_nm": 490, "reflectance_percent": 56}, "interband_ε2": {"0.5 eV": 70, "0.75 eV": 54, "1 eV": 55, "1.25 eV": 56, "1.5 eV": 41, "2 eV": 34, "3 eV": 30, "5 eV": 8.4}, "colour_CIELAB": {"L*": 82, "a*": 2, "b*": 2, "C*": 2}, "sunlight_absorbed_by_an_opaque_piece_percent": 34, "daylight_through_a_10_nm_film_percent": 14, "width_of_hyperbolic_range_eV": 0.0, "absorption_of_a_small_sphere_in_water_um2_per_um3": {"400 to 700 nm": 8.8, "700 to 1350 nm": 3.2}, "mean_interband_ε2_from_800_to_2500_nm": 54}, "structure": {"cell": {"a": 3.852, "c": 11.489}, "sites": [["Ta", "2g", 0, 0, 0.3281], ["Rh", "1c", 0.5, 0.5, 0], ["Rh", "2e", 0, 0.5, 0.5], ["Rh", "2h", 0.5, 0.5, 0.3337], ["Rh", "4i", 0, 0.5, 0.1663], ["Zn", "1a", 0, 0, 0]], "relaxed_in": "r²SCAN", "starting_structure": "a calculated one from the Alexandria database"}, "ground_state": {"method": "r²SCAN", "program": "dft", "energy_above_hull_meV_per_atom": 21, "magnetic_order": "none"}, "notes_on_the_results": {"notes": ["The free electrons' plasma energy is 5.00 eV (5.4 across c and 4.1 along c). The plasmon is given for light polarised across c, where the crystal conducts best. That polarisation's ε₁ first rises through zero at 0.98 eV, but with an ε₂ of 56 that is too damped to count as a plasmon. That polarisation has no plasmon up to 24 eV.", "Up to 8 eV, the mean ε₂ of the transitions between bands has a local peak of 32 at 2.9 eV. For light polarised across c, the ε₂ of the transitions between bands is already over 1 at 0.3 eV, the lowest energy that is looked at, so no onset is given.", "At 633 nm, by axis, ε is 1.4 + 34i across c and −1.9 + 32i along c.", "The absorption of a small sphere of it in water has no strong, clear peak between 0.5 and 5 eV, but rises to 54 μm² per μm³ by 5 eV. The sphere's plasmon needs ε₁ near −3.5 and a small ε₂.", "From 1.82 eV to 2.00 eV, ε₁ is negative for one polarisation and positive for another, and that is the widest of several such stretches. But to count as hyperbolic it has to be larger in size than ε₂ in both, and no such range is 0.05 eV wide. Within that stretch it comes nearest at 1.92 eV, where ε is 2.0 + 33i across c and −2.6 + 31i along c."]}, "run_times": {"this_property": ["r²SCAN single point with independent-particle optics (12 atoms, 384 k-points, 192-point k-mesh for the optics, 207 bands, k·p interpolation between the k-points): 3.9 min on 4 vCPUs (Intel Xeon)."]}}